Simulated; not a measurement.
{"step": "CF2* → CF* + F*", "face": "Rh(211)", "about": "Part of a network of reactions for the thermal atomic layer deposition of Rh on itself. The slab was cut from the crystal at rev-vdW-DF2's lattice (a = 3.811 Å), and is 8.4 Å thick, with its lowest 50% of atoms held. It has (111) terraces three atoms wide, between (100) steps. In rev-vdW-DF2's tests of this slab with Cl, CO and an adatom, a finer k-mesh than the energies' moved an energy of adsorption by up to 0.02 eV (1.3%), a wider cell (where the site was the same) by 0.006 eV (0.4%), and more held layers by 0.03 eV (1.7%), where the percentages are of those energies' mean size. The clean slab has no moment in rev-vdW-DF2, but r²SCAN+rVV10 has a magnetic state that is 2 meV an atom lower, which isn't used.", "method": "Plane-wave PAW DFT in our DFT code. rev-vdW-DF2 made the structures and vibrations, from starts that learned potentials proposed, and r²SCAN+rVV10, optB88-vdW and RPBE are single points on those structures. optB88-vdW is close kin to rev-vdW-DF2, so their agreement shows little, and RPBE has no dispersion, so it binds large fragments too weakly. A star marks what is adsorbed. Each fragment is alone in its cell on a clean face, where a film that grows is crowded and rough. Energies are electronic, with no zero-point energy unless they say so. The slab is Rh72, with its lowest 36 atoms held, in a cell of 1.07 nm² by 25 Å, with a dipole correction. Its k-mesh is 2×2 shifted for structures and 3×3 for energies, which are extrapolated from a Gaussian smearing of 0.2 eV. Each energy had a search for lower electronic states. rev-vdW-DF2's also tested for a magnet, and the other methods have spin only where it found one. Wavenumbers are with the slab held still, so by the reduced mass the stretch of a bond to one of its atoms is too low, by up to about half where that atom is much the lighter. Reactants and products are each at their lowest found, and apart, from runs that aren't among those timed here. Atoms count as bonded within 1.22 times the sum of their covalent radii plus 0.1 Å, and hollows of different stacking aren't told apart.", "search": "The learned potential PET-MAD began 18 scans and 40 guesses with the bonds half made, and refined the lowest, which it also tried at 24 other places. Another learned potential climbed from 32 copies of the lowest tops. DFT tried 3 of the lowest paths, and a lower one may exist. Moves between sites and conformers are taken to be faster than the step. One calculator jumped between all these structures, which is the likely cause of any warning on its trajectory's energy.", "known_errors": ["Against 15 barriers of small molecules on Ru, Rh, Ir and NiAl, derived from measurements (three are those of functionals that match molecular beams, one of them RPBE), the mean absolute error was 0.41 eV (46% of the mean size) in rev-vdW-DF2, 0.50 (55%) in r²SCAN+rVV10, 0.35 (39%) in optB88-vdW and 0.16 (18%) in RPBE. On average rev-vdW-DF2 put the 7 from the gas 0.56 eV (77%) too low, the 5 splittings on the surface 0.29 eV (31%) too low and the 3 recombinations 0.28 eV (22%) too high. In rev-vdW-DF2, 29 differences between them of over 0.2 eV (0.87 on average) were 58% off, and 86% had the right sign. So rev-vdW-DF2 missed our pass mark (0.2 eV and 25%, with differences under 50% off and 85% right in sign). RPBE met it. Trends between faces are barely tested. No measured case had a halogen, a precursor or a large ligand, or was on Mo or a silicide.", "A random 162 steps were searched again on PET-MAD alone, about three times as hard and from another seed. In rev-vdW-DF2 its top was over 0.1 eV lower (about 14% of a typical barrier) in 24, and that much higher in 11. Only 10 of the lower ones were converged saddles that lead to the products, and those were at most 0.5 eV lower.", "As a test of the program alone, VASP made r²SCAN+rVV10 single points on the same structures for 1099 steps of smaller fragments without spin. Its barriers differed from our DFT code's by a mean 0.004 eV (0.6% of their mean size), and by at most 0.03."], "outcome": "The top is a saddle that was converged on DFT's forces, with a negative curvature along its mode. DFT relaxations from its two sides gave the structures before and after it. Those could stop at 0.05 eV/Å, so either may be a shelf and no true minimum.", "top_above_the_reactants_eV": {"rev-vdW-DF2": 0.61, "r²SCAN+rVV10": 0.53, "optB88-vdW": 0.61, "RPBE": 0.87, "range": "0.34 eV, 52% of their mean size (0.08 eV without RPBE)"}, "reaction_energy_eV": {"rev-vdW-DF2": -0.86, "r²SCAN+rVV10": -1.0, "optB88-vdW": -0.85, "RPBE": -0.76, "range": "0.24 eV, 28% of their mean size (0.15 eV without RPBE)", "signs": "agree"}, "rates": {"about": "By transition-state theory, at kT/h over the highest in free energy of the top and the two sides, with no tunnelling, diffusion or count of equivalent paths. Where two fragments meet, a constant is per site, and is to be multiplied by both coverages. The adsorbate's atoms vibrate harmonically on a rigid slab, with imaginary modes and those under 50 cm⁻¹ raised to that, which understates the entropy of what is loosely bound.", "°C": [200, 300, 400], "forward": {"rev-vdW-DF2_zero_point_change_to_the_top_eV": -0.04, "rev-vdW-DF2_prefactor_over_the_top_at_300_°C_per_s": "3.4e+12", "log10_rate_constant_per_s": {"rev-vdW-DF2": [6.4, 7.5, 8.3], "r²SCAN+rVV10": [7.3, 8.2, 8.9], "optB88-vdW": [6.4, 7.5, 8.3], "RPBE": [3.6, 5.2, 6.4], "range": [3.7, 3.0, 2.5], "range_without_RPBE": [0.9, 0.7, 0.6]}}, "backward": {"rev-vdW-DF2_zero_point_change_to_the_top_eV": -0.01, "rev-vdW-DF2_prefactor_over_the_top_at_300_°C_per_s": "5.5e+12", "log10_rate_constant_per_s": {"rev-vdW-DF2": [-2.9, -0.1, 1.8], "r²SCAN+rVV10": [-3.4, -0.6, 1.4], "optB88-vdW": [-2.7, 0.0, 1.9], "RPBE": [-4.6, -1.5, 0.6], "range": [1.9, 1.5, 1.3], "range_without_RPBE": [0.7, 0.6, 0.5]}}}, "in_rev-vdW-DF2": {"apart": {"CF2*": "C to 2 Rh", "CF*": "C to 3 Rh", "F*": "F to 2 Rh"}, "along_the_path": {"before": {"eV_against_the_top_on_the_structures_mesh": -0.44, "parting_F1–C2_Å": 1.37, "bonded": "C to 2 Rh"}, "top": {"eV_against_the_top_on_the_structures_mesh": 0.0, "parting_F1–C2_Å": 1.85, "bonded": "F to 1 Rh; C to 2 Rh"}, "after": {"eV_against_the_top_on_the_structures_mesh": -1.46, "parting_F1–C2_Å": 5.72, "bonded": "F to 2 Rh; C to 4 Rh"}}, "at_the_top": {"bonds_to_the_slab_Å": {"F1–Rh(s)": [2.15], "C2–Rh(s)": [1.94, 1.94]}, "own_bonds_Å": {"C2–F3": 1.31}, "bader_charge_e": -0.56, "bader_charges_e": {"F1": -0.57, "C2": 0.64, "F3": -0.63}, "work_function_eV": {"clean": 5.15, "with_it": 5.35}, "d_band_centre_of_the_bonded_atoms_when_clean_eV": -1.68, "largest_move_of_a_slab_atom_Å": 0.22, "wavenumbers_cm-1": "313i 93 147 166 274 334 482 549 1178", "structure_Å": "F1 0.00 0.00 1.27; C2 -1.28 1.20 0.69; F3 -1.26 1.91 1.79; Rh(s) -0.42 -1.71 0.04; Rh(s) -1.06 1.74 -1.16; Rh(s) -2.60 -0.05 0.02"}}, "run_times": ["a search for a fragment's poses with the learned potential PET-MAD (75 atoms): 585 s on 16 vCPUs (Intel Xeon).", "a search for a step's saddles with the learned potential PET-MAD (75 atoms): 739 s on 16 vCPUs (AMD EPYC).", "rev-vdW-DF2 search for a saddle and its ends in our DFT code, with the learned potential PET-MAD choosing the steps (75 atoms): 1,795 s on 16 vCPUs (Intel Xeon).", "rev-vdW-DF2 relaxation of a slab in our DFT code (72 atoms): 34 s on 16 vCPUs (AMD EPYC).", "rev-vdW-DF2 single point on a slab in our DFT code, with a search for lower electronic states, 3 runs (72 to 75 atoms): 25 to 740 s each on 16 vCPUs (AMD EPYC, Intel Xeon).", "r²SCAN+rVV10 single point on a slab in our DFT code, with a search for lower electronic states, 2 runs (72 to 75 atoms): 122 to 278 s each on 16 vCPUs (AMD EPYC, Intel Xeon).", "optB88-vdW single point on a slab in our DFT code, with a search for lower electronic states, 2 runs (72 to 75 atoms): 38 to 108 s each on 16 vCPUs (AMD EPYC, Intel Xeon).", "RPBE single point on a slab in our DFT code, with a search for lower electronic states, 2 runs (72 to 75 atoms): 29 to 113 s each on 16 vCPUs (AMD EPYC, Intel Xeon).", "searches for saddles and their ends with a learned potential, and not DFT (75 atoms): 7 s on one shared H100.", "rev-vdW-DF2 force constants of an adsorbate by finite differences in our DFT code (75 atoms): 388 s on 16 vCPUs (Intel Xeon)."]}